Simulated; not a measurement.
{"formula": "MgRu2O6", "space_group": "P321", "property": "lattice thermal conductivity", "of": {"temperature_K": 600}, "method": {"name": "the phonons' Boltzmann equation with three-phonon, four-phonon and isotope scattering but none by electrons or spins, and wave-like tunnelling between branches, on forces from r²SCAN", "program": "The DFT code, phono3py 4.13 and FourPhonon 1.3, with our own scripts for the force constants", "known_error": "In our test of r²SCAN near 300 K on 44 crystals that are bonded in three dimensions, it lay typically 13% above single crystals' measured values and 50% above polycrystals', and one in ten was off by a factor of 2. None of those was a metal or a magnet, or held hydrogen."}, "notes": ["The crystal is taken as perfectly ordered, and any mixing of its elements on one kind of site, as in a solid solution, would usually lower the conductivity, and greatly if their masses differ widely.", "The conductivity is a mean over directions, for the perfect lattice as it is at 0 K, whether or not that survives to this temperature.", "The force constants were fitted to the forces in 52 randomly displaced supercells, without the long-range forces of Born charges, which need a gap.", "The forces are those of the ferrimagnetic state that was calculated, at 0 K. Heat that the spins carry is left out, and so is their scattering of phonons. That scattering would lower the lattice's part, above all where the spins are disordered.", "In r²SCAN the crystal has no gap, or one of under 0.1 eV. Heat that electrons carry, which is most of a good metal's, is left out, and so is their scattering of phonons. In our test, InAs, InSb and black phosphorus, whose calculated gaps are under 0.1 eV, came within 13% of their measured conductivities. Cu, TiC and θ-TaN came within 15% of the lattice's part in published calculations that have that scattering, but W was 4 times as high. Al was about 2 to 3.5 times as high as published even without it. TiN, HfN, TaC and NbC, which were checked for their high values, were 4 to 9 times as high as published lattice parts.", "The strongest bonds set the cubic forces' share, which says little of a loosely held atom.", "The carriers' medians are weighted by the heat that each mode carries, and that of the free path needn't be the product of the other two. These medians follow whichever modes still carry the heat, so more scattering can raise them.", "Branches are counted from the lowest at each wavevector.", "The phonons' mesh has 225 wavevectors, and a listed mode's share of the heat is that of all its equivalent wavevectors together. The modes nearest Γ also stand for the longer waves that the mesh misses, so their shares, and those of the lowest frequencies, depend on the mesh.", "Tunnelling between branches is in the conductivity, and is left out of the shares of the heat and of the medians.", "An element's sites are numbered in the order in which the structure lists them.", "The heat capacity and the diffusivity too are the vibrations' alone.", "The supercells' electrons are smeared by 0.2 eV, which weakens any anomaly that comes from the Fermi surface.", "Wavevectors q are in the reciprocal axes of the conventional cell.", "The remaining notes are on the crystal's structure and ground state.", "Without a U, r²SCAN can turn an insulating oxide or halide with moments into a metal.", "r²SCAN can give a metal moments that are too large, or that the real one lacks, and can choose the wrong order."], "caution": "The crystal's structure or ground state is in some doubt; see the notes after the results.", "structure": {"cell": {"a": 8.559, "c": 4.312}, "sites": [["Mg", "1a", 0, 0, 0], ["Mg", "2d", "1/3", "2/3", 0.4974], ["Ru", "3e", 0.3438, 0, 0], ["Ru", "3f", 0.6775, 0, 0.5], ["O", "6g", 0.1029, 0.5583, 0.2504], ["O", "6g", 0.1107, 0.2307, 0.2436], ["O", "6g", 0.2157, 0.4357, 0.7435]], "relaxed_in": "r²SCAN", "starting_structure": "a calculated one from the Alexandria database"}, "values": {"conductivity_W_per_m_K": 7.9, "conductivity_by_axis_W_per_m_K": {"a": 7.4, "b": 7.4, "c": 8.9}, "isotopically_pure_conductivity_W_per_m_K": 8.0, "conductivity_in_100_nm_grains_W_per_m_K": 5.4, "conductivity_by_axis_within_one_100_nm_grain_W_per_m_K": {"a": 5.0, "b": 5.0, "c": 6.3}, "frequency_below_which_heat_is_carried_in_100_nm_grains_cm-1": {"50%": 102, "90%": 231}, "percent_of_heat_by_the_lowest_three_branches_in_100_nm_grains": 68, "lattice_thermal_diffusivity_mm2_per_s": 2.1, "isochoric_heat_capacity_MJ_per_m3_K": 3.75, "heat_carriers": {"median_free_path_nm": 39, "median_speed_km_per_s": 4.3, "median_lifetime_ps": 8.8, "percent_of_heat_capacity_that_carries_half_the_heat": 0.55}, "frequency_below_which_heat_is_carried_cm-1": {"50%": 78, "90%": 178}, "percent_of_heat_by_frequency_cm-1": {"0 to 50": 24, "50 to 100": 37, "100 to 150": 24, "150 to 200": 6, "200 to 250": 3, "250 to 300": 1, "over 300": 4}, "percent_of_heat_by_branch": {"1": 37, "2": 18, "3": 24, "4": 3, "5": 3, "6": 3, "7 to 81": 12}, "modes_that_carry_the_most_heat": [{"branch": 3, "at": "q = (1/5, 0, 0)", "equivalent_wavevectors": 6, "frequency_cm-1": 71, "speed_km_per_s": 7.6, "lifetime_ps": 14, "percent_of_heat": 8.5}, {"branch": 1, "at": "q = (1/5, 0, 0)", "equivalent_wavevectors": 6, "frequency_cm-1": 39, "speed_km_per_s": 4.3, "lifetime_ps": 41, "percent_of_heat": 8.0}, {"branch": 1, "at": "q = (0, 1/5, 1/9)", "equivalent_wavevectors": 6, "frequency_cm-1": 46, "speed_km_per_s": 3.6, "lifetime_ps": 43, "percent_of_heat": 5.2}, {"branch": 3, "at": "q = (0, 0, 1/9)", "equivalent_wavevectors": 2, "frequency_cm-1": 60, "speed_km_per_s": 6.8, "lifetime_ps": 30, "percent_of_heat": 5.1}, {"branch": 1, "at": "q = (1/5, 0, 1/9)", "equivalent_wavevectors": 6, "frequency_cm-1": 46, "speed_km_per_s": 3.7, "lifetime_ps": 40, "percent_of_heat": 4.8}, {"branch": 2, "at": "q = (1/5, 0, 0)", "equivalent_wavevectors": 6, "frequency_cm-1": 48, "speed_km_per_s": 5.2, "lifetime_ps": 12, "percent_of_heat": 3.5}, {"branch": 1, "at": "q = (1/5, 1/5, 1/9)", "equivalent_wavevectors": 12, "frequency_cm-1": 73, "speed_km_per_s": 4.6, "lifetime_ps": 8.8, "percent_of_heat": 2.8}, {"branch": 3, "at": "q = (0, 1/5, 1/9)", "equivalent_wavevectors": 6, "frequency_cm-1": 102, "speed_km_per_s": 7.5, "lifetime_ps": 4.7, "percent_of_heat": 2.4}], "heat_capacity_weighted_anharmonic_linewidth_percent_of_frequency": 2.3, "cubic_forces_at_classical_thermal_displacements_percent_of_harmonic": 21, "four_phonon_percent_of_heat_carrying_phonons_scattering": 3, "tunnelling_percent_of_conductivity": 13}, "ground_state": {"method": "r²SCAN", "program": "dft", "energy_above_hull_meV_per_atom": 52, "magnetic_order": "ferrimagnetic"}, "notes_on_the_results": {"notes": ["The conductivity would be 3% higher without four-phonon scattering, and unchanged in the relaxation-time approximation.", "Our own correction for the longest sound waves, which phono3py's mesh samples poorly, gives 17% of the conductivity.", "The grains' walls are taken to scatter every phonon. The conductivity in grains includes 1.0 W/(m K) of tunnelling, which was calculated again with the walls' scattering added to the modes' widths. The values by axis within one grain include tunnelling.", "Tunnelling isn't calculated again for the mean values without four-phonon scattering and with one isotope of each element, but is held at 1.0 W/(m K).", "By the fitted force constants, the lowest optical mode at Γ is 154 cm⁻¹, moving the atoms mostly perpendicular to c, with 91% of its kinetic energy on Ru (51% on Ru1 and 39% on Ru2); and the lowest mode of the waves that double the cell, at M, is 93 cm⁻¹, moving the atoms mostly perpendicular to c, with 67% of its kinetic energy on Ru (36% on Ru2 and 31% on Ru1) and 25% on O (12% on O2). A mode can be low because its atoms are heavy, so these shares needn't show which atom is held most loosely.", "A separate calculation of its harmonic spectrum, by frozen waves, found no imaginary mode at its own wavevectors.", "The remaining notes are on the crystal's structure and ground state.", "The crystal lies 52 meV per atom above another structure of this formula, one from OQMD in space group P4_2/mnm.", "Its opposed Ru moments are equal, as in an antiferromagnet, and it counts as ferrimagnetic only because no symmetry relates their sites.", "The ground state leaves out spin–orbit coupling, which is strong on Ru, and can change or remove the moments, and with them the order and any gap."]}, "run_times": {"this_property": ["Drawing of randomly displaced supercells: 3 s on 4 vCPUs (AMD EPYC).", "r²SCAN single point, 56 runs (spin-polarised): from 47 s (81 atoms, 18 k-points) to 5.3 min (135 atoms, 32 k-points) on 16 vCPUs (AMD EPYC), summing to 2.1 h.", "phono3py and FourPhonon, phonon Boltzmann transport with three-phonon scattering and randomly sampled four-phonon processes, after a fit of force constants to given forces (27 atoms, 225 three-phonon q-points): 4.2 min on 16 vCPUs (Intel Xeon).", "Together these used 34 vCPU-hours."]}}